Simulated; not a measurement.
{"formula": "CsTlPuO4", "space_group": "Imma", "property": "relaxed structure and formation energy", "method": {"name": "r²SCAN+U (U = 1 eV on Pu)", "program": "dft", "known_error": "On 18 oxides and halides of Np and Pu in our tests, each left out of the fit of its elements' energies, it missed measured formation enthalpies by 0.04 eV per atom on average, but, partly against estimated enthalpies, it put some halides 0.05 to 0.27 too low."}, "notes": ["A learned potential took the relaxation's first steps, and DFT finished it. No distortion of lower symmetry was looked for, except any that an order of spins or orbitals brings, so the crystal may be unstable against one.", "The values with spin–orbit coupling rest on a further run, with no atom moved and the spins started along c. All the others leave it out.", "The hull is built from a list of measured and predicted phases of these elements, in the same method. Most of those were relaxed by a learned potential and then loosely by DFT, which in a few left the potential's cell as it was.", "The energies of the metals with a U, and of O₂, F₂ and Cl₂, each have a shift that is fitted to measured formation enthalpies.", "The density takes Pu's mass number as 244.", "A label such as O1 counts that element's sites, in the structure's order.", "The formation energy is relative to bcc Cs, hcp Tl, Pu's fitted energy and O₂'s fitted energy.", "Our list of phases has no other structure of this formula, so none was compared.", "The moments on plutonium are the spins alone, without the orbital moment, which opposes the spin and is usually as large or larger. The real moments on plutonium, and their order, may be quite different, or they may vanish.", "Plutonium has no stable isotope, so this crystal is radioactive.", "Its gap is called direct or indirect in the zone of the magnetic cell, which is twice as large as the crystal's primitive cell and folds its bands.", "The formation energy isn't corrected for spin–orbit coupling.", "In our tests on NpO₂ and PuO₂, the gap in r²SCAN+U was 0.9 to 1.4 eV too narrow (against the measured gaps in McCleskey et al., J. Appl. Phys. 113, 013515, 2013).", "With spin–orbit coupling a gap in r²SCAN+U is usually too narrow, so it needn't be nearer the real one than the gap without.", "r²SCAN+U can choose the wrong magnetic order, or give one to a crystal that really has none."], "caution": "Some of these results are doubtful; see the notes after them.", "structure": {"cell": {"a": 6.932, "b": 7.499, "c": 11.585}, "sites": [["Cs", "4e", 0, 0.25, 0.6218], ["Tl", "4a", 0, 0, 0], ["Pu", "4c", 0.25, 0.25, 0.25], ["O", "8h", 0, 0.069, 0.2355], ["O", "8i", 0.2333, 0.25, 0.4109]], "relaxed_in": "r²SCAN+U (U = 1 eV on Pu)", "before_relaxation": {"source": "a calculated one from the Alexandria database", "space_group": "Imma", "cell": {"a": 6.937, "b": 7.73, "c": 11.597}, "sites": [["Cs", "4e", 0, 0.25, 0.6217], ["Tl", "4a", 0, 0, 0], ["Pu", "4c", 0.25, 0.25, 0.25], ["O", "8h", 0, 0.0751, 0.2412], ["O", "8i", 0.2407, 0.25, 0.4146]]}}, "values": {"formation_energy_eV_per_atom": -2.113, "energy_above_hull_meV_per_atom": 116, "band_gap_eV": 1.37, "gap_is_direct": false, "least_direct_gap_eV": 1.41, "density_g_per_cm3": 7.12, "volume_Å3_per_atom": 21.51, "magnetic_order": "antiferromagnetic", "kind_of_order_is_decided_in_this_method": false, "net_moment_μB_per_formula_unit": 0.0, "band_gap_with_spin_orbit_eV": 1.25, "dimensions_of_bonding": 3, "is_polar": false, "nearest_neighbours_Å": {"Pu–O": 1.87, "Tl–O": 2.78, "Cs–O": 2.91}, "neighbours": {"Cs": "4 O (2 at 2.91 and 2 at 2.93 Å) [CsO₄, with angles of 67, 111 and 118°]", "Tl": "6 O (2 at 2.78 and 4 at 2.83 Å)", "Pu": "6 O (2 at 1.87 and 4 at 2.21 Å, the nearest two 180° apart) [PuO₆ octahedron, uneven bonds, angles 76 to 104°]", "O1": "2 Pu at 2.21 Å (103° apart), 1 Tl at 2.78 Å and 1 Cs at 2.91 Å", "O2": "1 Pu at 1.87 Å, 2 Tl at 2.83 Å and 1 Cs at 2.93 Å"}, "shortest_distances_of_other_pairs_Å": {"Pu–Pu": 3.47, "Tl–Tl": 3.75, "Tl–Pu": 3.86}, "lowest_mixture_of_other_formulas": [{"formula": "Cs2PuO4", "space_group": "I4/mmm", "share_of_atoms": 0.429, "formation_energy_eV_per_atom": -2.437, "structure_is_from": "the Materials Project"}, {"formula": "PuO2", "space_group": "Fm-3m", "share_of_atoms": 0.245, "formation_energy_eV_per_atom": -3.613, "structure_is_from": "the Materials Project"}, {"formula": "CsTl3O5", "space_group": "Pnma", "share_of_atoms": 0.184, "formation_energy_eV_per_atom": -1.021, "structure_is_from": "the Materials Project"}, {"formula": "Tl4O3", "space_group": "P2_1/m", "share_of_atoms": 0.143, "formation_energy_eV_per_atom": -0.791, "structure_is_from": "the Materials Project"}], "energy_above_that_mixture_meV_per_atom": 116}, "notes_on_the_results": {"notes": ["Through its 6 O, Tl shares edges with 2 Tl and 4 Pu. Through its 6 O, Pu shares edges with 4 Tl and 2 Pu. That count leaves out Cs.", "The magnetic order is undecided, since the lowest states are too close to rank with confidence.", "An order of the f orbitals strains the crystal by up to 0.3% and shifts atoms by up to 0.01 Å, which is averaged out in the structure that is given.", "Occupations of the f shells' natural orbitals, out of 1 for each spin, with U = 1 eV on Pu: Pu, majority 0.99, 0.96, 0.60, 0.35, 0.33, 0.23, 0.17 and minority 0.45, 0.24, 0.22, 0.14, 0.11, 0.07, 0.01. These 5f orbitals are found without spin–orbit coupling, which would mix them, so the real states are combinations of them.", "The electrons with a U may settle in several states, and this is the lowest that a search found in this cell. The orbitals with a U have less symmetry than the starting structure, and the atoms were free to follow."]}, "run_times": {"relaxation_and_ground_state": ["The learned potential PET-OMat, first guess at the structure, which DFT may not use (14 atoms): 10 s on 4 vCPUs (AMD EPYC).", "r²SCAN+U single point, 15 runs: from 26 s (14 atoms, 36 k-points, light settings) to 1.7 min (14 atoms, 36 k-points, spin-polarised) on 4 vCPUs (Intel Xeon), summing to 15 min.", "r²SCAN+U single point, 11 runs (spin-polarised): from 13 s (14 atoms, 36 k-points, light settings) to 2.4 min (28 atoms, 24 k-points, light settings) on 16 vCPUs, summing to 7.7 min.", "r²SCAN+U search for the lowest filling of the orbitals, 3 runs (spin-polarised, light settings): from 39 s to 4.2 min (both of those: 14 atoms, 16 k-points) on 4 vCPUs (Intel Xeon), summing to 5.7 min.", "r²SCAN+U relaxation, 6 runs (spin-polarised): from 32 s (14 atoms, 36 k-points, 4 steps) to 96 s (14 atoms, 32 k-points, 9 steps) on 16 vCPUs, summing to 6.7 min.", "r²SCAN+U single point with band energies, 5 runs (28 atoms, spin-polarised): from 22 s (12 k-points, bands at 16 k-points) to 3.0 min (64 k-points, bands at 73 k-points) on 16 vCPUs, summing to 10 min.", "r²SCAN+U+SOC single point with band energies (28 atoms, 12 k-points, bands at 16 k-points): 8.5 min on 16 vCPUs (Intel Xeon).", "r²SCAN+U+SOC single point with band energies (28 atoms, 12 k-points, with a search for the band edges over many further k-points): 59 min on 32 vCPUs (Intel Xeon).", "Together these used 42 vCPU-hours."]}}